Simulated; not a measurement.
{"formula": "Zr2Ni3", "space_group": "Cmce", "property": "plasma frequency and Fermi velocity", "method": {"name": "r²SCAN", "program": "The DFT code and BoltzTraP2 26.3.1", "known_error": "In our tests on 28 metals, its plasma frequencies missed the measured ones by 13% in the median and were mostly too high, most of all in the magnets Fe and FeSn, at 1.7 and 2.6 times the measured."}, "notes": ["BoltzTraP2 interpolated the bands from 605 irreducible k-points. The sums over the Fermi surface are at 300 K, without spin–orbit coupling. The plasma frequency is Drude's, unscreened. All electrons are taken to have one mean free path λ, which isn't calculated. Correlations that make electrons heavier are left out."], "caution": "The crystal's structure or ground state is in some doubt; see the notes after the results.", "values": {"plasma_frequency_eV": 3.21, "rms_fermi_velocity_1e5_m_per_s": 2.46, "resistivity_times_mean_free_path_1e-16_ohm_m2": 12.5, "lowest_plasma_frequency_eV": 2.69, "highest_plasma_frequency_eV": 3.86, "resistivity_times_mean_free_path_along_best_axis_1e-16_ohm_m2": 9.36, "resistivity_times_mean_free_path_along_worst_axis_1e-16_ohm_m2": 16.6}, "structure": {"cell": {"a": 4.95, "b": 8.541, "c": 7.181}, "sites": [["Zr", "8f", 0, 0.1602, 0.4015], ["Ni", "4a", 0, 0, 0], ["Ni", "8e", 0.25, 0.3998, 0.25]], "relaxed_in": "r²SCAN", "starting_structure": "a calculated one from the Alexandria database"}, "ground_state": {"method": "r²SCAN", "program": "dft", "energy_above_hull_meV_per_atom": 78, "magnetic_order": "none"}, "notes_on_the_results": {"notes": ["The plasma frequency is 3.86 eV along c, 2.96 along a and 2.69 along b, with a root mean square of 3.21. On their own k-mesh, these sums have 0.99 states per eV and atom at the Fermi level.", "The resistivity times λ is 9.36 × 10⁻¹⁶ Ω m² along c, 13.6 along a and 16.6 along b, with a harmonic mean of 12.5.", "The remaining notes are on the crystal's structure and ground state.", "Another structure of this formula, one from Alexandria in space group Fdd2, lies 24 meV per atom below the crystal."]}, "run_times": {"this_property": ["r²SCAN single point with band energies (10 atoms, 288 k-points, bands at 90 k-points): 40 s on 4 vCPUs (Intel Xeon).", "r²SCAN single point with band energies, 4 runs (10 atoms, 288 k-points): from 10 s (bands at 232 k-points) to 76 s (bands at 605 k-points) on 16 vCPUs (Intel Xeon), summing to 2.2 min.", "BoltzTraP2, band interpolation and Boltzmann transport, 3 runs (10 atoms, 10 bands): from 5 s (90 irreducible k-points) to 6 s (605 irreducible k-points) on 4 vCPUs (AMD EPYC), summing to 17 s.", "Together these used 38 vCPU-minutes."]}}